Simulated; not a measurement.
{"formula": "LaCu2GaSi", "space_group": "I4mm", "property": "relaxed structure and formation energy", "method": {"name": "r²SCAN", "program": "dft", "known_error": "On alloys and other crystals with few anions or none in our tests, it missed measured formation enthalpies by 0.05 eV per atom and volumes by 1.5% on average. Its competing phases and elements may have used any of our builds. Put on one zero, their energies agreed within 0.13 meV per atom in nine of ten, but about one magnetic run in fifty ended in another state."}, "notes": ["A learned potential took the relaxation's first steps, and DFT finished it. No distortion of lower symmetry was looked for, except any that an order of spins or orbitals brings, so the crystal may be unstable against one.", "The hull is built from a list of measured and predicted phases of these elements, in the same method. Most of those were relaxed by a learned potential and then loosely by DFT, which in a few left the potential's cell as it was.", "In our tests the cohesive energies of 22 transition metals missed by 0.4 eV per atom on average, and a compound carries its elements' errors in proportion.", "The states at the Fermi level are averaged over about 0.1 eV.", "The formation energy is relative to double hcp La, fcc Cu, α-Ga and diamond Si."], "structure": {"cell": {"a": 4.211, "c": 9.985}, "sites": [["La", "2a", 0, 0, 0], ["Cu", "4b", 0, 0.5, 0.2436], ["Ga", "2a", 0, 0, 0.3747], ["Si", "2a", 0, 0, 0.6276]], "relaxed_in": "r²SCAN", "before_relaxation": {"source": "a calculated one from the Open Quantum Materials Database", "space_group": "I4mm", "cell": {"a": 4.24, "c": 9.991}, "sites": [["La", "2a", 0, 0, 0], ["Cu", "4b", 0, 0.5, 0.2428], ["Ga", "2a", 0, 0, 0.3752], ["Si", "2a", 0, 0, 0.6269]]}}, "values": {"formation_energy_eV_per_atom": -0.556, "energy_above_hull_meV_per_atom": 11, "cohesive_energy_eV_per_atom": 4.4, "band_gap_eV": 0.0, "states_at_fermi_level_per_eV_per_atom": 0.37, "unenhanced_sommerfeld_coefficient_mJ_per_K2_per_mol_of_atoms": 0.87, "density_g_per_cm3": 6.82, "volume_Å3_per_atom": 17.71, "magnetic_order": "none", "dimensions_of_bonding": 3, "is_polar": true, "nearest_neighbours_Å": {"Cu–Si": 2.4, "Cu–Ga": 2.48, "La–Cu": 3.22}, "neighbours": {"La": "8 Cu (4 at 3.22 and 4 at 3.31 Å), 4 Ga at 3.23 Å and 4 Si at 3.24 Å [1 more Si at 3.72 Å]", "Cu": "2 Si at 2.40 Å, 2 Ga at 2.48 Å, 4 Cu at 2.98 Å and 4 La (2 at 3.22 and 2 at 3.31 Å)", "Ga": "4 Cu at 2.48 Å, 1 Si at 2.53 Å and 4 La at 3.23 Å", "Si": "4 Cu at 2.40 Å, 1 Ga at 2.53 Å and 4 La at 3.24 Å [1 more La at 3.72 Å]"}, "lowest_mixture_of_other_formulas": [{"formula": "LaCu2Si2", "space_group": "I4/mmm", "share_of_atoms": 0.5, "formation_energy_eV_per_atom": -0.615, "structure_is_from": "the Materials Project"}, {"formula": "LaGa2", "space_group": "P6/mmm", "share_of_atoms": 0.3, "formation_energy_eV_per_atom": -0.819, "structure_is_from": "the Materials Project"}, {"formula": "Cu", "share_of_atoms": 0.2}], "energy_above_that_mixture_meV_per_atom": -2}, "notes_on_the_results": {"notes": ["The crystal lies 11 meV per atom above another structure of this formula, one built by analogy with a form of LaCu₂GaGe, in space group P4/nmm. That structure has a formation energy of −0.566 eV per atom and 17.6 Å³ per atom, and is listed with 10 atoms in its primitive cell. On its own mesh of k-points, that structure's gap is zero in r²SCAN.", "No lower state came from starting with parallel or opposed spins."]}, "run_times": {"relaxation_and_ground_state": ["The learned potential PET-MAD, first guess at the structure, which DFT may not use (5 atoms): 9 s on 4 vCPUs (AMD EPYC).", "r²SCAN single point, 11 runs: from 5 s (5 atoms, 432 k-points, light settings) to 24 s (10 atoms, 216 k-points, spin-polarised, light settings) on 4 vCPUs (AMD EPYC), summing to 1.8 min.", "r²SCAN single point (10 atoms, 256 k-points, spin-polarised, light settings): 11 s on 16 vCPUs (AMD EPYC).", "r²SCAN relaxation, 2 runs (5 atoms): 13 s (512 k-points, 5 steps) and 18 s (972 k-points, 4 steps) on 4 vCPUs (AMD EPYC).", "r²SCAN single point with band energies (5 atoms, 512 k-points, bands at 210 k-points): 15 s on 4 vCPUs (AMD EPYC).", "Together these used 14 vCPU-minutes."]}}